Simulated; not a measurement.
{"formula": "K4AsBr", "space_group": "I4_1/amd", "property": "effective masses", "method": {"name": "r²SCAN+rVV10 without spin–orbit coupling or phonons, as the bare bands' conductivity masses, averaged over each edge's carriers at 300 K", "program": "The DFT code and BoltzTraP2 26.3.1"}, "notes": ["A carrier's mass is the harmonic mean over directions.", "The distance to the next band is the least at one k-point, among the states within 0.1 eV of the edge.", "Spin–orbit coupling splits a degenerate valence top, and can make the holes' density-of-states mass lighter.", "Coordinates of k are in the reciprocal axes of the conventional cell."], "caution": "Some of these results are doubtful; see the notes after them.", "structure": {"origin_choice": 2, "cell": {"a": 7.785, "c": 15.768}, "sites": [["K", "16f", 0.2329, 0, 0], ["As", "4a", 0, 0.75, 0.125], ["Br", "4b", 0, 0.25, 0.375]], "relaxed_in": "r²SCAN+rVV10", "starting_structure": "a calculated one from the Alexandria database"}, "values": {"electron_mass_mₑ": 0.23, "electron_masses_by_direction_mₑ": {"in the ab plane": 0.24, "along c": 0.21}, "electron_density_of_states_mass_mₑ": 0.22, "effective_density_of_conduction_states_at_300_K_per_cm3": 2.6e+18, "conduction_bottom_at": "Γ", "distance_to_the_next_conduction_band_eV": 1.12, "hole_mass_mₑ": 3.1, "hole_masses_by_direction_mₑ": {"in the ab plane": 7.0, "along c": 1.4}, "hole_density_of_states_mass_mₑ": 6.3, "effective_density_of_valence_states_at_300_K_per_cm3": 4e+20, "valence_top_at": "zone-boundary point k = (0, 0, 1)", "distance_to_the_next_valence_band_eV": 0.0}, "ground_state": {"method": "r²SCAN+rVV10", "program": "dft", "energy_above_hull_meV_per_atom": 34, "magnetic_order": "none"}, "notes_on_the_results": {"notes": ["Two bands meet at the valence top, to within 5 meV.", "The gap of these bands, 0.41 eV, is well under HSE06's with spin–orbit coupling, 0.70, so a light band's mass is probably too light.", "The remaining notes are on the crystal's structure and ground state.", "In r²SCAN+rVV10, a gap as narrow as this crystal's is often half the real one, or less."], "on_the_method": {"known_error": "We have no test on bands as narrow as its holes', whose masses depend strongly on the functional, and whose real carriers often hop as small polarons."}}, "run_times": {"this_property": ["r²SCAN+rVV10 single point with band energies, 6 runs (12 atoms, 75 k-points): from 11 s (bands at 218 k-points) to 26 s (bands at 132 k-points) on 16 vCPUs, summing to 94 s.", "r²SCAN+rVV10 single point with band energies (12 atoms, 75 k-points, bands at 1 k-point): 11 s on 4 vCPUs (Intel Xeon).", "BoltzTraP2, band interpolation and Boltzmann transport (12 atoms, 6 bands, 417 irreducible k-points): 9 s on 4 vCPUs (AMD EPYC).", "Together these used 26 vCPU-minutes."]}}